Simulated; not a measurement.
{"material": "amorphous SiO₂/largely crystalline HfO₂ with an oxide layer of 75% Tl and 25% Sc", "family": "dipole layers between amorphous silica and largely crystalline hafnia", "design": {"dopant": "Sc", "codopant": "Tl", "share": 75}, "added_cations_1e14_per_cm2": {"Sc": 1.81, "Tl": 5.44}, "method": "Learned potentials made this structure. NEP89 quenched the two films, and PET-MAD relaxed them, and then, with every mass set to 25 u, melted the middle of the stack at 5000 K, held it at 3200 K for 4.5 ps, cooled it to 1400 K in 9 ps and then to 100 K, and relaxed it. r²SCAN at 500 eV (PAW, Γ point, dipole correction) then relaxed it for up to 12 steps, towards 0.12 eV/Å. Atoms tagged 0 stayed where the potentials put them, and those tagged 2 moved as one body. The undoped stacks' and crystalline oxides' values were calculated beforehand in the DFT code, with the same PAW files. A threshold shift is the vacuum step of a blank, which is the same stack with a layer of HfO₂, less this stack's.", "check_against_measurements": "This method missed its check: for six elements, differences between mean shifts were 0.32 V off, where 0.25 was allowed and predicting no change gives 0.44. That supports a large change's direction, and not its size. The other quantities are unchecked. Measured with Sc alone, in other stacks: −0.05 V for a whole film of its oxide, with fixed charge taken out (Adachi et al., ECS Transactions 11(4), 157, 2007). No measured shift was compared for Tl.", "limits": "There is no silicon channel, gate metal or fixed charge, and the layer was put at the interface by hand. The potentials have no explicit long-range electrostatics. PET-MAD's energies favour large dipoles more than r²SCAN's do, so it probably exaggerates differences between layers. The slab's free faces can set its gap. The melt's height is fixed by an assumed volume for each oxide, which the added thickness mostly repeats.", "note": "This is one small glass. Its step scatters from glass to glass by 0.6 to 1.2 V, depending on the layer, so only the mean of many is a prediction. A state's shares are as the DFT code divides it among the atoms, and another division would give other shares.", "zero_of_the_shifts": "The blank only adds HfO₂ to HfO₂, which should shift nothing, yet its vacuum step lies 0.26 ± 0.05 V from that of the stack with no layer, for an unknown cause. So the zero of these shifts is unsure by about that much, and those from the blank were mostly more negative than the measured ones.", "threshold_shift_of_all_cells_V": {"mean": -1.043, "standard_error": 0.072, "cells": 125, "mean_from_the_stack_with_no_layer": -0.776}, "r2SCAN": {"vacuum_step_hafnia_less_silica_eV": 0.092, "slab_gap_eV": 3.278, "highest_filled_state_shares": {"Si": 0.0, "O": 0.95, "Hf": 0.04, "Tl": 0.0, "Sc": 0.0}, "lowest_empty_state_shares": {"Si": 0.02, "O": 0.37, "Hf": 0.08, "Tl": 0.49, "Sc": 0.05}, "threshold_shift_V": -1.619, "largest_force_left_eV_per_angstrom": 0.069, "dopants": {"Sc": {"effective_coordination_number": 4.44, "oxygen_bond_angstrom": 2.053, "share_of_its_oxygens_on_Si": 0.12, "share_of_its_oxygens_on_Hf": 0.88}, "Tl": {"effective_coordination_number": 4.26, "oxygen_bond_angstrom": 2.664, "share_of_its_oxygens_on_Si": 0.17, "share_of_its_oxygens_on_Hf": 0.88}}, "Si_O_Si_bridges": 46, "oxygens_on_one_Si": 4, "O_O_bonds": 0}, "structure_from_the_learned_potentials": {"cell_angstrom": [10.5, 10.5, 29.0], "elements": "Si Si O O Si O Si O Si Si O O O O O O Si O O Si O O Si O O O O O Si O O O O Si O O Si Si O O Si O Si Si O O Si Si O O O O O O Si O O O O O O O Si O O Si O Si Si O O Si O O O Hf Hf O Hf Hf O Hf Hf O O O O O O Hf O O O O O O O O O Hf Hf O O O Hf Hf O O O Hf O O O O Hf O Hf O O Hf Hf O Hf Hf Hf Hf O O O O O Hf O Hf O O O O O Hf O O O Hf O O O O Tl O Tl Sc Tl Tl Tl Sc O Tl", "tags": "10101111000111100010000110110000000110011110001110101001110001100001000111221222111212212211122122212112111212222121112212112121112222112121112211111111111111", "positions_angstrom": [[0.778, 3.85, 11.944], [3.743, 7.962, 6.132], [7.425, 9.695, 12.885], [6.683, 7.696, 8.028], [9.323, 6.372, 11.987], [1.197, 7.789, 9.472], [6.064, 9.535, 12.111], [2.718, 5.627, 9.19], [7.82, 4.75, 7.186], [2.595, 2.684, 7.462], [5.491, 1.182, 6.299], [2.506, 0.876, 12.771], [5.017, 5.374, 12.496], [4.97, 0.108, 12.777], [5.979, 9.848, 10.475], [7.615, 5.301, 8.704], [2.109, 6.927, 8.442], [10.08, 1.79, 8.298], [6.107, 6.629, 10.425], [6.416, 6.373, 8.912], [4.412, 10.348, 8.261], [3.906, 3.559, 7.781], [4.159, 0.345, 6.724], [8.647, 1.165, 11.166], [5.555, 7.98, 12.458], [9.396, 4.462, 7.022], [4.316, 2.777, 12.607], [4.186, 1.186, 10.547], [6.806, 7.455, 6.416], [1.114, 6.364, 7.31], [6.284, 1.548, 8.795], [2.072, 2.208, 8.898], [2.573, 7.153, 5.28], [4.028, 4.717, 8.902], [5.128, 5.672, 8.249], [0.374, 3.308, 10.459], [10.067, 7.996, 9.581], [6.64, 1.864, 7.23], [7.368, 5.939, 6.16], [2.338, 4.447, 12.037], [1.02, 1.09, 13.428], [10.092, 4.917, 12.25], [9.852, 0.136, 11.226], [9.496, 8.738, 6.488], [3.752, 9.564, 5.832], [1.523, 3.654, 6.788], [3.962, 1.225, 12.163], [0.626, 1.997, 9.522], [4.407, 4.094, 10.341], [0.493, 5.216, 5.092], [7.695, 6.206, 12.407], [6.892, 3.44, 6.953], [0.644, 2.668, 13.072], [9.544, 8.254, 8.049], [1.056, 6.641, 5.718], [9.42, 6.707, 10.372], [9.605, 9.211, 10.517], [0.677, 0.692, 10.428], [3.296, 7.754, 7.697], [2.926, 1.389, 6.571], [8.011, 1.134, 6.832], [10.434, 0.066, 12.769], [3.979, 4.219, 11.906], [10.473, 7.84, 5.535], [5.292, 7.533, 5.8], [9.605, 1.288, 6.804], [10.063, 10.273, 6.422], [5.239, 0.455, 9.53], [0.107, 3.94, 6.084], [7.954, 8.522, 5.946], [10.096, 2.412, 5.696], [6.123, 6.52, 12.022], [1.203, 0.151, 17.733], [6.472, 0.892, 18.22], [1.927, 4.075, 22.09], [8.647, 0.574, 23.472], [7.962, 2.373, 17.794], [4.645, 7.58, 21.897], [3.4, 0.576, 23.482], [6.061, 2.326, 22.372], [3.613, 9.623, 19.591], [2.882, 5.636, 17.141], [10.11, 0.142, 16.545], [9.898, 4.079, 21.886], [1.033, 2.244, 20.116], [9.896, 0.577, 21.89], [4.696, 2.33, 23.848], [6.21, 9.366, 20.228], [4.646, 0.58, 21.894], [0.814, 5.826, 22.372], [1.328, 4.055, 17.114], [2.347, 6.714, 15.579], [9.462, 3.659, 18.411], [9.895, 7.578, 21.887], [1.926, 7.578, 22.092], [5.572, 5.945, 20.266], [9.944, 2.329, 23.846], [7.504, 9.327, 23.896], [7.503, 5.822, 23.901], [7.584, 9.588, 18.523], [6.061, 9.326, 22.374], [0.094, 6.361, 17.83], [7.354, 6.578, 16.577], [2.253, 2.327, 23.908], [0.663, 7.488, 19.401], [1.92, 0.442, 19.538], [9.385, 2.016, 16.253], [2.254, 9.327, 23.907], [8.985, 0.627, 18.326], [3.398, 7.577, 23.484], [7.176, 0.576, 22.08], [4.646, 4.084, 21.896], [1.926, 0.577, 22.094], [0.911, 9.32, 20.232], [0.813, 2.326, 22.376], [5.754, 2.425, 20.347], [6.112, 5.024, 16.77], [2.949, 4.436, 19.059], [9.945, 9.323, 23.846], [8.65, 7.573, 23.473], [0.914, 3.972, 19.165], [7.502, 2.324, 23.895], [5.072, 0.629, 19.714], [4.674, 7.786, 19.351], [0.812, 9.326, 22.375], [9.168, 7.395, 16.798], [7.176, 4.077, 22.082], [2.58, 7.322, 18.63], [8.279, 9.364, 16.573], [3.516, 1.626, 18.984], [7.172, 7.574, 22.088], [3.398, 4.076, 23.483], [9.945, 5.824, 23.843], [8.649, 4.074, 23.471], [0.725, 5.69, 20.261], [0.954, 0.789, 15.003], [4.696, 5.827, 23.858], [0.073, 8.607, 15.82], [2.253, 5.827, 23.903], [4.804, 4.165, 19.767], [6.309, 3.861, 18.384], [5.843, 8.593, 17.962], [4.698, 9.329, 23.853], [6.059, 5.824, 22.38], [9.843, 5.905, 15.4], [4.275, 4.515, 16.107], [9.128, 8.198, 18.774], [4.744, 6.187, 17.913], [3.278, 2.149, 16.282], [10.156, 7.393, 12.877], [7.676, 3.246, 10.733], [0.639, 7.136, 14.568], [2.91, 9.141, 16.289], [7.847, 1.384, 13.569], [6.152, 8.602, 15.308], [9.859, 4.109, 16.346], [7.671, 3.776, 16.277], [8.312, 5.644, 19.959]]}, "structure_after_r2SCAN": {"cell_angstrom": [10.5, 10.5, 29.0], "elements": "Si Si O O Si O Si O Si Si O O O O O O Si O O Si O O Si O O O O O Si O O O O Si O O Si Si O O Si O Si Si O O Si Si O O O O O O Si O O O O O O O Si O O Si O Si Si O O Si O O O Hf Hf O Hf Hf O Hf Hf O O O O O O Hf O O O O O O O O O Hf Hf O O O Hf Hf O O O Hf O O O O Hf O Hf O O Hf Hf O Hf Hf Hf Hf O O O O O Hf O Hf O O O O O Hf O O O Hf O O O O Tl O Tl Sc Tl Tl Tl Sc O Tl", "tags": "10101111000111100010000110110000000110011110001110101001110001100001000111221222111212212211122122212112111212222121112212112121112222112121112211111111111111", "positions_angstrom": [[0.838, 3.946, 11.877], [3.743, 7.962, 6.132], [7.56, 9.731, 12.747], [6.683, 7.696, 8.028], [9.379, 6.458, 11.987], [1.214, 7.813, 9.462], [6.147, 9.573, 12.081], [2.715, 5.623, 9.185], [7.82, 4.75, 7.186], [2.595, 2.684, 7.462], [5.491, 1.182, 6.299], [2.591, 0.909, 12.789], [5.076, 5.421, 12.48], [5.093, 0.185, 12.756], [5.997, 9.855, 10.445], [7.615, 5.301, 8.704], [2.109, 6.927, 8.442], [10.08, 1.79, 8.298], [6.148, 6.662, 10.426], [6.416, 6.373, 8.912], [4.412, 10.348, 8.261], [3.906, 3.559, 7.781], [4.159, 0.345, 6.724], [8.728, 1.256, 11.18], [5.621, 8.036, 12.46], [9.396, 4.462, 7.022], [4.381, 2.826, 12.588], [4.205, 1.204, 10.544], [6.806, 7.455, 6.416], [1.114, 6.364, 7.31], [6.284, 1.548, 8.795], [2.072, 2.208, 8.898], [2.573, 7.153, 5.28], [4.028, 4.717, 8.902], [5.128, 5.672, 8.249], [0.396, 3.402, 10.396], [10.086, 8.042, 9.58], [6.64, 1.864, 7.23], [7.368, 5.939, 6.16], [2.404, 4.517, 11.984], [1.095, 1.201, 13.399], [10.16, 5.006, 12.221], [9.903, 0.188, 11.254], [9.496, 8.738, 6.488], [3.752, 9.564, 5.832], [1.523, 3.654, 6.788], [4.036, 1.267, 12.166], [0.623, 2.041, 9.522], [4.461, 4.114, 10.329], [0.493, 5.216, 5.092], [7.756, 6.262, 12.414], [6.892, 3.44, 6.953], [0.719, 2.741, 12.958], [9.544, 8.254, 8.049], [1.056, 6.641, 5.718], [9.421, 6.769, 10.363], [9.658, 9.292, 10.487], [0.724, 0.765, 10.46], [3.296, 7.754, 7.697], [2.926, 1.389, 6.571], [8.011, 1.134, 6.832], [10.514, 0.129, 12.788], [4.041, 4.268, 11.894], [10.473, 7.84, 5.535], [5.292, 7.533, 5.8], [9.605, 1.288, 6.804], [10.063, 10.273, 6.422], [5.243, 0.463, 9.525], [0.107, 3.94, 6.084], [7.954, 8.522, 5.946], [10.096, 2.412, 5.696], [6.185, 6.577, 12.026], [1.266, 0.581, 17.73], [6.558, 1.392, 18.17], [2.013, 4.633, 22.049], [8.732, 1.132, 23.431], [8.058, 2.856, 17.779], [4.731, 8.138, 21.856], [3.486, 1.134, 23.441], [6.147, 2.884, 22.33], [3.701, 10.138, 19.601], [2.998, 6.088, 17.092], [10.17, 0.57, 16.549], [9.983, 4.636, 21.845], [1.151, 2.78, 20.074], [9.982, 1.135, 21.849], [4.782, 2.887, 23.807], [6.312, 9.922, 20.185], [4.732, 1.138, 21.853], [0.899, 6.384, 22.331], [1.444, 4.527, 17.086], [2.419, 7.144, 15.531], [9.573, 4.146, 18.372], [9.981, 8.135, 21.846], [2.012, 8.136, 22.051], [5.699, 6.506, 20.233], [10.03, 2.887, 23.805], [7.59, 9.885, 23.855], [7.589, 6.38, 23.86], [7.669, 10.088, 18.524], [6.147, 9.884, 22.333], [0.21, 6.853, 17.823], [7.439, 7.044, 16.534], [2.339, 2.884, 23.866], [0.771, 8.022, 19.371], [2.002, 0.96, 19.518], [9.501, 2.458, 16.235], [2.34, 9.885, 23.865], [9.067, 1.109, 18.331], [3.484, 8.134, 23.442], [7.261, 1.134, 22.039], [4.732, 4.642, 21.855], [2.012, 1.134, 22.052], [0.998, 9.851, 20.204], [0.899, 2.884, 22.334], [5.802, 2.965, 20.296], [6.224, 5.478, 16.736], [3.055, 4.943, 19.036], [10.031, 9.88, 23.805], [8.736, 8.13, 23.432], [1.023, 4.511, 19.143], [7.588, 2.882, 23.854], [5.145, 1.166, 19.663], [4.743, 8.293, 19.333], [0.898, 9.883, 22.334], [9.266, 7.851, 16.792], [7.262, 4.634, 22.04], [2.694, 7.84, 18.574], [8.351, 9.833, 16.557], [3.595, 2.094, 18.842], [7.258, 8.132, 22.047], [3.484, 4.634, 23.442], [10.03, 6.381, 23.802], [8.735, 4.631, 23.43], [0.846, 6.233, 20.229], [1.014, 1.05, 14.984], [4.781, 6.385, 23.817], [0.127, 9.019, 15.775], [2.338, 6.385, 23.862], [4.925, 4.736, 19.723], [6.469, 4.38, 18.378], [5.912, 9.081, 17.937], [4.783, 9.887, 23.811], [6.144, 6.382, 22.338], [9.929, 6.337, 15.41], [4.383, 4.967, 16.073], [9.242, 8.708, 18.74], [4.854, 6.625, 17.904], [3.331, 2.61, 16.261], [10.234, 7.51, 12.806], [7.729, 3.332, 10.81], [0.713, 7.543, 14.54], [2.964, 9.621, 16.325], [7.919, 1.362, 13.616], [6.172, 8.99, 15.422], [9.961, 4.534, 16.323], [7.774, 4.223, 16.237], [8.448, 6.113, 19.946]]}, "run_times": ["melt and quench of 2 cells with the learned potential PET-MAD, 64 runs (158 atoms): 2,250 to 5,019 s each on 4 vCPUs (AMD EPYC, Intel Xeon).", "r²SCAN relaxation, 125 runs (158 atoms): 89 to 966 s each on 16 vCPUs (AMD EPYC, Intel Xeon).", "HSE06 single point, 4 runs (158 atoms): 521 to 695 s each on 16 vCPUs (AMD EPYC, Intel Xeon)."]}